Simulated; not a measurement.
{"formula": "Ta3W", "space_group": "Fm-3m", "property": "surface energy and work function", "of": {"face": "(1 1 0)", "termination": "Ta3W, with Ta3W at 2.31 Å beneath it as cut"}, "method": {"name": "r²SCAN on a slab", "program": "dft", "known_error": "In our r²SCAN tests, work functions were 0.2 eV too low on average and up to 0.7 (37 faces of 16 crystals), and five elements' mean surface energies within 21% of measurement; compounds' are untested."}, "notes": ["The surface stress is rough: in our test on one face of a metal, it went from 0.8 to 1.9 N/m with the mesh and the thickness.", "The cut breaks 26.6 Ta–Ta (2.83 to 3.26 Å) and 26.6 Ta–W (2.83 to 3.26 Å) bonds per nm², for the two new faces together.", "The slab is bare and stoichiometric. A learned potential (PET-OMat) chose its cut and starting positions, from which r²SCAN relaxed it. A reconstruction may have been missed, and no other thickness was tried.", "The values leave out spin–orbit coupling."], "caution": "The crystal's structure or ground state is in some doubt; see the notes after the results.", "structure": {"cell": {"a": 6.526}, "sites": [["Ta", "4a", 0, 0, 0], ["Ta", "8c", 0.25, 0.25, 0.25], ["W", "4b", 0.5, 0.5, 0.5]], "relaxed_in": "r²SCAN", "starting_structure": "an ordered model of a disordered alloy, made by putting other elements into a structure from the Materials Project or the Crystallography Open Database and relaxing it with the learned potential PET-OMat", "slab": {"atoms": 28, "thickness_A": 16.2, "surface_cell": {"a": 4.61, "b": 6.53, "gamma": 90.0}}}, "values": {"surface_energy_J_per_m2": 2.79, "work_function_eV": 4.83, "tensile_surface_stress_averaged_over_directions_N_per_m": 3.4, "outer_atoms_move_out_from_slab_middle_A": {"Ta": -0.06, "W": -0.17}}, "ground_state": {"method": "r²SCAN", "program": "dft", "energy_above_hull_meV_per_atom": 24, "magnetic_order": "none"}, "notes_on_the_results": {"notes": ["The remaining notes are on the crystal's structure and ground state.", "The crystal lies 24 meV per atom above another structure of this formula, one from Alexandria in space group Immm."]}, "run_times": {"this_property": ["The learned potential PET-OMat, first guess at the structure, which DFT may not use (4 atoms): 7 s on 4 vCPUs (Intel Xeon).", "The learned potential PET-OMat, screening and relaxations of candidate slabs, 3 runs (at most 112 atoms): from 21 s (1 face) to 48 s (8 faces) on 16 vCPUs (Intel Xeon), summing to 97 s.", "r²SCAN relaxation in a fixed cell (28 atoms, 48 k-points, cell with vacuum, 5 steps): 3.3 min on 4 vCPUs (Intel Xeon Platinum 8375C).", "r²SCAN relaxation in a fixed cell, 3 runs (cell with vacuum): from 15 s (20 atoms, 64 k-points, 5 steps) to 37 s (32 atoms, 40 k-points, 7 steps) on 16 vCPUs, summing to 71 s.", "r²SCAN single point, 7 runs: from 19 s (4 atoms, 2,592 k-points) to 5.9 min (32 atoms, 84 k-points, cell with vacuum) on 4 vCPUs, summing to 12 min.", "r²SCAN single point (20 atoms, 144 k-points, cell with vacuum): 17 s on 16 vCPUs (AMD EPYC).", "Together these used 1.9 vCPU-hours.", "These runs were for 4 cuts of its faces together."]}}